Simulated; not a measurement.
{"formula": "DyIr2B2", "space_group": "Fddd", "property": "surface energy and work function", "of": {"face": "(0 0 1)", "terminations": ["DyB2, with 2 Ir at 1.36 Å beneath it as cut", "2 Ir, with DyB2 at 1.36 Å beneath it as cut"]}, "method": {"name": "r²SCAN on a slab", "program": "our DFT code", "known_error": "In our r²SCAN tests, work functions were 0.2 eV too low on average and up to 0.7 (37 faces of 16 crystals), and five elements' mean surface energies within 21% of measurement; compounds' are untested."}, "notes": ["The surface stress is rough: in our test on one face of a metal, it went from 0.8 to 1.9 N/m with the mesh and the thickness.", "The slab's two sides differ, so its energy and stress are their means, and any pair of numbers is in the order of the terminations.", "The slab is bare and stoichiometric. A learned potential (PET-OMat) chose its cut and starting positions, from which r²SCAN relaxed it, with its middle held. A reconstruction may have been missed, and no other thickness was tried.", "The values leave out spin–orbit coupling.", "The remaining notes are on the crystal's structure and ground state.", "Dy is calculated as trivalent, with its 4f electrons held in the core, so their moment and levels are left out. Its PAW file is pslibrary's, regenerated with an added f projector that was set by agreement with VASP.", "The ground state's values with spin–orbit coupling are our DFT code's without it, plus the changes that VASP finds in r²SCAN, since our DFT code can't add it with our PAW files that hold 4f electrons in the core."], "caution": "Some of these results are doubtful; see the notes after them.", "values": {"mean_surface_energy_J_per_m2": 2.14, "work_function_eV": [3.43, 4.36], "mean_tensile_surface_stress_averaged_over_directions_N_per_m": 2.6, "outer_atoms_move_out_from_slab_middle_A": [{"Dy": -0.44, "B": -0.59}, {"Ir": -0.09}]}, "structure": {"origin_choice": 2, "cell": {"a": 5.759, "b": 9.271, "c": 10.866}, "sites": [["Dy", "8a", 0.125, 0.125, 0.125], ["Ir", "16g", 0.125, 0.125, 0.4978], ["B", "16f", 0.125, 0.4445, 0.125]], "relaxed_in": "r²SCAN", "starting_structure": "a calculated one from the Materials Project", "slab": {"atoms": 30, "thickness_A": 16.3, "surface_cell": {"a": 5.46, "b": 5.46, "gamma": 116.3}}}, "ground_state": {"method": "r²SCAN", "program": "our DFT code", "energy_above_hull_meV_per_atom": 0, "magnetic_order_without_4f_moments": "none"}, "notes_on_the_results": {"notes": ["Relaxing forms new B–B bonds of 1.76 Å.", "The cut breaks 15.0 Dy–B (3.14 Å), 15.0 Dy–Ir (3.04 to 3.19 Å), 15.0 Ir–B (2.07 to 2.17 Å) and 3.7 Ir–Ir (2.76 Å) bonds per nm², for the two new faces together.", "Another cut of this face, which the learned potential puts about as low or lower, wasn't calculated to the end or failed a check."]}, "run_times": {"this_property": ["The learned potential PET-OMat, first guess at the structure, which DFT may not use (10 atoms): 9 s on 4 vCPUs (AMD EPYC).", "The learned potential PET-OMat, screening and relaxations of candidate slabs, 3 runs (at most 112 atoms): from 57 s (1 face) to 4.9 min (13 faces) on 16 vCPUs (AMD EPYC), summing to 6.9 min.", "Our DFT code, r²SCAN relaxation in a fixed cell, 4 runs (cell with vacuum): from 32 s (30 atoms, 42 k-points, 5 steps) to 2.4 min (60 atoms, 28 k-points, 9 steps) on 16 vCPUs (AMD EPYC), summing to 4.8 min.", "Our DFT code, r²SCAN single point, 8 runs: from 16 s (10 atoms, 1,200 k-points) to 1.8 min (60 atoms, 60 k-points, cell with vacuum) on 16 vCPUs (AMD EPYC), summing to 6.5 min.", "Together these used 4.8 vCPU-hours.", "These runs were for 4 cuts of its faces together."]}}